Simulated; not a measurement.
{"material": "amorphous Al₅₄Hf₂₅La₂₁ oxide", "family": "amorphous high-κ oxides", "design": {"base": "Al", "second": "Hf", "second_percent": 25, "third": "La", "third_percent": 21, "fourth": null, "fourth_percent": 0, "nitrogen": 0}, "nominal_atomic_percent": {"Al": 20.57, "Hf": 9.52, "La": 8.0, "O": 61.9}, "method": "The learned potential PET-MAD-S 1.6 cooled 6 melts of about 98 atoms (starting temperature 4000 to 4400 K) at 89 to 96 K/ps, with its pressure corrected to DFT's, to 45% of their starting temperature, and then to 300 K in a few ps. r²SCAN+rVV10 then relaxed each glass's atoms and volume at 0 K. Springs kept the hot anions from pairing. So fast a quench leaves more disorder than a real glass has, and the composition may really crystallise or unmix. VASP then calculated the cells in r²SCAN+rVV10 at one k-point, without spin. A cell counts as relaxed if no force is over 0.15 eV/Å. A learned potential proposes how the ions follow a strain or a field, and directions in which it slides are pinned. That can leave one cell's modulus a fifth too high. The moduli are Voigt's averages, an upper bound. Neighbours are counted within 1.32 times the cation's usual distance to its three nearest anions, and their means are over the cations. The mean bond length averages each kind of bond's median. The formation energy is from the elements' crystals and molecules, whose runs had their own cutoff and k-meshes, with no correction. The electrons' responses are plain r²SCAN's. The spectrum is of independent electrons on a finer mesh, with the empty bands raised by HSE06's shift. Tauc's line is fitted where α is 30,000 to 200,000 per cm, and no gap is given where it ends well below the cells' lowest transitions. The index is at 633 nm, from ε∞ in a finite field, with that spectrum's dispersion.", "check_against_measurements": {"summary": "Against measurements on dense films and bulk glasses of oxides and oxynitrides, this method's mean error, and its root-mean-square error in a change, were: density 1% low and 5% (45 cases); Young's modulus 18% low and 21% (29 cases); index 1% high and 3% (34 cases); dielectric constant κ 3% low and 37% (76 cases); Tauc gap 13% low and 23% (31 cases, and 1 with no value). Over amorphous materials of all sorts, they were 1% high and 2% for 50 bond lengths, and 1% high and 13% for 53 coordination numbers. No formation energy or thermal conductivity was compared.", "properties": {"density": {"bar": "met", "least_change_taken_as_resolved": "12%"}, "Young's modulus": {"bar": "missed, with an error in a change of 21% (23% among films), against a bar of 11% and 64% for predicting no change", "least_change_taken_as_resolved": "26%"}, "refractive index": {"bar": "missed, with an error in a change of 4.1% among films, against a bar of 3.5% and 19% for predicting no change", "least_change_taken_as_resolved": "7%"}, "dielectric constant κ": {"bar": "missed, with an error in a change of 37% (45% among films), against a bar of 15% and 90% for predicting no change", "least_change_taken_as_resolved": "57%"}, "Tauc gap": {"bar": "missed, with an error in a change of 23%, against a bar of 9% and 39% for predicting no change", "least_change_taken_as_resolved": "26%"}, "mean bond length": {"bar": "missed, with an error in a change of 2.7% among films, against a bar of 2% and 22% for predicting no change", "least_change_taken_as_resolved": "4%"}, "mean coordination number": {"bar": "missed, with an error in a change of 13% (15% among films), against a bar of 10% and 69% for predicting no change", "least_change_taken_as_resolved": "17%"}}}, "density_g_per_cm3": {"mean": 5.772, "standard_error": 0.05, "cells": 6}, "youngs_modulus_gpa": {"mean": 127.133, "standard_error": 3.83, "cells": 6}, "refractive_index": {"mean": 1.875, "standard_error": 0.004, "cells": 4}, "static_dielectric_constant": {"mean": 14.487, "standard_error": 0.152, "cells": 4}, "tauc_gap_ev": {"mean": 5.883, "standard_error": 0.048, "cells": 4}, "mean_coordination": {"mean": 5.616, "standard_error": 0.079, "cells": 6}, "mean_bond_length_angstrom": {"mean": 2.096, "standard_error": 0.008, "cells": 6}, "formation_energy_ev_per_atom": {"mean": -3.485, "standard_error": 0.01, "cells": 6}, "reuss_lower_bound_on_youngs_modulus_gpa": 114.335, "neighbours": {"Al": {"O": {"number": 4.512, "median_distance_angstrom": 1.799}}, "Hf": {"O": {"number": 6.268, "median_distance_angstrom": 2.1}}, "La": {"O": {"number": 7.681, "median_distance_angstrom": 2.54}}, "O": {"Al": {"number": 1.5, "median_distance_angstrom": 1.799}, "Hf": {"number": 0.964, "median_distance_angstrom": 2.1}, "La": {"number": 0.992, "median_distance_angstrom": 2.54}}}, "spectrum": {"note": "Near and below the gap it includes the defect states that so fast a quench leaves.", "photon_energy_ev": [4.9, 5.4, 5.9, 6.4, 6.9, 7.4, 7.9, 8.4, 8.9], "epsilon_2": [0.0, 0.0, 0.037, 0.268, 0.947, 2.037, 2.762, 3.257, 3.655]}, "notes_on_the_results": {"remarks": ["HSE06's highest filled and lowest empty levels at Γ, which may be a defect's, lie 5.36, 5.36, 5.73, 5.53 eV apart in the cells. It puts the six levels on each side of the gap 1.28 eV further apart, on average, than r²SCAN does.", "Tauc's line is fitted to the cells' mean r²SCAN spectrum of independent electrons, raised by that much, where α is 30,000 to 200,000 cm⁻¹. α first reaches 10,000 cm⁻¹ at 6.05 eV and 100,000 cm⁻¹ at 6.75 eV.", "The cells' own indices are 1.868, 1.873, 1.886, 1.873, and those cells' mean density is 5.719 g/cm³."]}, "run_times": ["melt and quench on the learned potential PET-MAD-S 1.6 (with VASP's single points, to correct its pressure), 6 runs (97 to 100 atoms): 6,725 to 9,910 s each on 4 vCPUs (AMD EPYC).", "r²SCAN+rVV10 relaxation in VASP, 6 runs (97 to 100 atoms): 473 to 850 s each on 16 vCPUs (AMD EPYC, Intel Xeon).", "r²SCAN response to a field in VASP, 4 runs (97 to 100 atoms): 1,318 to 2,296 s each on 16 vCPUs (AMD EPYC, Intel Xeon).", "r²SCAN+rVV10 force constants in VASP, 4 runs (97 to 100 atoms): 738 to 1,584 s each on 16 vCPUs (AMD EPYC).", "r²SCAN+rVV10 elastic constants in VASP, 6 runs (97 to 100 atoms): 1,254 to 2,341 s each on 16 vCPUs (AMD EPYC, Intel Xeon).", "HSE06 levels in VASP, 4 runs (97 to 100 atoms): 268 to 291 s each on 16 vCPUs (AMD EPYC, Intel Xeon).", "r²SCAN optical spectrum in VASP, 4 runs (97 to 100 atoms): 588 to 1,037 s each on 16 vCPUs (AMD EPYC)."]}